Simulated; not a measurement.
{"formula": "MnTiVS4", "space_group": "Cm", "property": "magnetic moments under pressure", "method": {"name": "r²SCAN, from cells of slightly less and more volume with the shape and atoms relaxed, at 0 K", "program": "dft", "known_error": "In our tests of r²SCAN on three strongly magnetic metals, the net moment's fall with pressure was within 12% of the measured one in two of them, but three times too small in YFe₂, and in 29 crystals whose d ln m/d ln V was 1 or more, another meta-GGA found no magnetic order in half, and typically differed by a factor of two in the rest."}, "notes": ["The remaining notes are on the crystal's structure and ground state.", "r²SCAN can give a metal moments that are too large, or that the real one lacks, and can choose the wrong order."], "caution": "The crystal's structure or ground state is in some doubt; see the notes after the results.", "structure": {"cell": {"a": 12.837, "b": 3.483, "c": 6.253, "beta": 117.85}, "sites": [["Mn", "2a", 0, 0, 0], ["Ti", "2a", 0.475, 0, 0.4321], ["V", "2a", 0.7369, 0, 0.7156], ["S", "2a", 0.101, 0, 0.7313], ["S", "2a", 0.3663, 0, 0.6841], ["S", "2a", 0.614, 0, 0.2809], ["S", "2a", 0.8521, 0, 0.1663]], "relaxed_in": "r²SCAN", "starting_structure": "a calculated one from the Open Quantum Materials Database"}, "values": {"log_moment_slope_with_log_volume": 0.5, "hydrostatic_bulk_modulus_GPa": 73.2}, "ground_state": {"method": "r²SCAN", "program": "dft", "energy_above_hull_meV_per_atom": 50, "magnetic_order": "antiferromagnetic"}, "notes_on_the_results": {"notes": ["With 2% less and more volume (steps of 0.02 in ln V), and the shape and atoms relaxed, in the same magnetic order, the pressure changes by +1.52 and −1.41 GPa, which is a bulk modulus of 73.2 GPa. Each 1% of volume changes a by 0.38%, b by 0.31% and c by 0.35%, and the angles too.", "The integral of the spin density's size, which is 1.03 μB per atom, changes by −1.05% when squeezed and by +0.97% when stretched, so d ln m/d ln V is 0.50.", "The remaining notes are on the crystal's structure and ground state.", "The crystal's relaxation moved far from the starting structure.", "The ground state's bands, in r²SCAN, touch or overlap only slightly, and that functional can close a real gap."]}, "run_times": {"this_property": ["r²SCAN relaxation in a fixed cell, 9 runs (14 atoms, 384 k-points, spin-polarised): from 69 s (2 steps) to 3.0 min (5 steps) on 16 vCPUs (AMD EPYC), summing to 15 min."]}}